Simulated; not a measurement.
{"formula": "Ag2Au6Sb", "space_group": "Cmmm", "property": "Mössbauer parameters", "of": {"nucleus": "121Sb"}, "method": {"name": "r²SCAN", "program": "dft", "known_error": "In our tests its isomer shifts missed 16 measured ones by 0.5 mm/s on average, and its quadrupole couplings missed 83 measured ones of various elements, three of them Sb's, by 10% in the median."}, "notes": ["The parameters are for atoms at rest. Velocities are for the γ ray of 37.13 keV. The coupling is eQVzz, for the ground level's tabulated quadrupole moment Q of −543 mb (Stone, IAEA, INDC(NDS)-0833, 2021).", "The isomer shift is against InSb, from the density at the nucleus by a straight line that is fitted to the measured shifts of 16 sites. In our tests that line put InSb itself at +0.47 mm/s, and not at zero. How well it ranks similar crystals hasn't been tested.", "Spin–orbit coupling is left out, which can move the gradients at and beside Au and Sb. In our tests it moved some heavy elements' by next to nothing, and Bi's in Bi₂Se₃ by over half."], "values": {"sites": {"Sb": {"isomer_shift_mm_per_s": -1.85, "quadrupole_coupling_mm_per_s": -5.64, "Vzz_1e21_V_per_m2": 12.9, "asymmetry": 0.36, "Vzz_axis": "along a"}}}, "structure": {"cell": {"a": 8.119, "b": 14.407, "c": 2.897}, "sites": [["Ag", "4i", 0, 0.1851, 0], ["Au", "4g", 0.1661, 0, 0], ["Au", "8q", 0.1844, 0.3363, 0.5], ["Sb", "2c", 0.5, 0, 0.5]], "relaxed_in": "r²SCAN", "starting_structure": "a calculated one from the Alexandria database"}, "ground_state": {"method": "r²SCAN", "program": "dft", "energy_above_hull_meV_per_atom": 107, "magnetic_order": "none"}, "notes_on_the_results": {"notes": ["By Löwdin's projections, Sb's valence shell holds 1.78 s and 3.45 p electrons, of which the p orbital along the axis of Vzz holds 1.16 electrons, and the two across it 1.15 each on average. These counts move charge from anions to cations, so they compare only between sites with like neighbours, and to about 0.03 electron. In our tests an imbalance of under 0.2 electron followed the gradient poorly. In a few test crystals an s electron was worth about −19 mm/s of shift, and a p electron +1.", "The remaining notes are on the crystal's structure and ground state.", "The crystal's relaxation began in space group C2/m with 9 atoms in the primitive cell, and ended within 0.03 Å of the higher symmetry of space group Cmmm."]}, "run_times": {"this_property": ["r²SCAN single point with electric field gradients, 2 runs (9 atoms): 37 s (1,152 k-points) and 79 s (2,240 k-points) on 16 vCPUs (Intel Xeon).", "r²SCAN single point (9 atoms, 540 k-points): 32 s on 16 vCPUs (Intel Xeon).", "Together these used 39 vCPU-minutes."]}}